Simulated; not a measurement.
{"formula": "La9YIn2", "space_group": "P4/mmm", "property": "Bader charges", "method": {"name": "r²SCAN, with Bader's analysis of the density", "program": "our DFT code", "known_error": "In our tests on over 100 crystals, our DFT code's and VASP's mean charges of an element differed by 0.01 e in the median, and by about 0.3 e at most, in perchlorates, where our DFT code's match a calculation with all the electrons."}, "notes": ["Sites are numbered by element in the order of the structure's list, and are given only where an element's atoms differ by 0.05 e or more.", "A Bader charge is not an oxidation state: in a salt it's usually smaller, and in an alloy it also counts how the atoms share the space.", "Our own script averages the atoms' charges, and gives any maximum of the density on a bond between two like atoms of a non-metal or metalloid to those atoms.", "The remaining notes are on the crystal's structure and ground state.", "r²SCAN can give a metal moments that are too large, or that the real one lacks, and can choose the wrong order."], "caution": "Some of these results are doubtful; see the notes after them.", "structure": {"cell": {"a": 5.143, "c": 15.547}, "sites": [["La", "1a", 0, 0, 0], ["La", "2e", 0, 0.5, 0.5], ["La", "2g", 0, 0, 0.3372], ["La", "4i", 0, 0.5, 0.1748], ["Y", "1c", 0.5, 0.5, 0], ["In", "2h", 0.5, 0.5, 0.3392]], "relaxed_in": "r²SCAN", "starting_structure": "a calculated one from the Alexandria database"}, "values": {"mean_charges_e": null}, "ground_state": {"method": "r²SCAN", "program": "our DFT code", "energy_above_hull_meV_per_atom": 21, "magnetic_order": "antiferromagnetic"}, "notes_on_the_results": {"notes": ["A run for this analysis departs from the ground state's: a moment differs by 0.26 μB. So one of the two isn't converged, or they are in different states. For that reason its figures, which follow, don't count as the crystal's values.", "Bader charges, in e, as each element's mean: La +0.37, Y +0.06 and In −1.69.", "Where an element's atoms differ, their charges by site are: La1 −0.01, La2 +0.60, La3 +0.51 and La4 +0.28.", "The atoms' regions have mean volumes, in Å³, of: La 32.8, Y 33.5 and In 41.5."]}, "run_times": {"this_property": ["Our DFT code, r²SCAN single point with Bader charges, 2 runs (24 atoms, 147 k-points, spin-polarised): 1.7 to 2.1 min each on 16 vCPUs (AMD EPYC)."]}}